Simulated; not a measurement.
{"formula": "Zr3Cr2Ga6", "space_group": "Pmmn", "property": "surface energy and work function", "of": {"face": "(0 1 1)", "termination": "half a plane of Cr, with Ga at 0.73 Å beneath it as cut"}, "method": {"name": "r²SCAN on a slab", "program": "dft", "known_error": "In our r²SCAN tests on four faces of Fe and Ni, work functions were 0.25 to 1.0 eV too low, and Fe's mean surface energy matched measurement; other magnets' are untested."}, "notes": ["The slab was started in the crystal's magnetic order, and no other was tried at the face.", "The surface stress is rough: in our test on one face of a metal, it went from 0.8 to 1.9 N/m with the mesh and the thickness.", "The moments are sizes, for each element's outermost atoms, however deep those lie. Each is within a sphere whose radius is about 0.4 of its atom's shortest bond, so a change in that bond at the face changes the value by that alone.", "The cut leaves half of one plane on each side, and a face that ends in a whole plane can have very different values.", "The slab is bare and stoichiometric. A learned potential (PET-OMat) chose its cut and starting positions, from which r²SCAN relaxed it. A reconstruction may have been missed, and no other thickness was tried.", "The remaining notes are on the crystal's structure and ground state.", "r²SCAN puts the magnetic metals Cr, Fe and Co too low in energy beside many of their compounds, so one that has been made can seem unstable, most of all where that element is among its competing phases.", "r²SCAN can give a metal moments that are too large, or that the real one lacks, and can choose the wrong order."], "values": {"surface_energy_J_per_m2": 1.57, "work_function_eV": 4.28, "tensile_surface_stress_averaged_over_directions_N_per_m": 1.8, "outer_atoms_move_out_from_slab_middle_A": {"Cr": -0.21}, "moment_within_spheres_of_topmost_atoms_μB": {"Cr": 3.59}, "their_moment_within_spheres_in_the_crystal_μB": {"Cr": 3.09}}, "structure": {"origin_choice": 2, "cell": {"a": 5.439, "b": 8.832, "c": 7.841}, "sites": [["Zr", "2a", 0.25, 0.25, 0.2369], ["Zr", "4e", 0.25, 0.5313, 0.6397], ["Cr", "4c", 0, 0, 0], ["Ga", "2a", 0.25, 0.25, 0.8739], ["Ga", "2b", 0.25, 0.75, 0.9165], ["Ga", "4e", 0.25, 0.5588, 0.2716], ["Ga", "4f", 0.0086, 0.25, 0.5538]], "relaxed_in": "r²SCAN", "starting_structure": "a calculated one from the Materials Project", "slab": {"atoms": 88, "thickness_A": 11.7, "surface_cell": {"a": 5.44, "b": 23.62, "gamma": 90.0}}}, "ground_state": {"method": "r²SCAN", "program": "dft", "energy_above_hull_meV_per_atom": 27, "magnetic_order": "antiferromagnetic"}, "notes_on_the_results": {"notes": ["The cut breaks 15.6 Ga–Ga (2.59 to 3.26 Å), 12.5 Zr–Ga (2.89 to 3.09 Å), 9.3 Cr–Ga (2.58 to 2.78 Å), 6.2 Zr–Cr (3.15 to 3.19 Å) and 3.1 Zr–Zr (3.54 Å) bonds per nm², for the two new faces together.", "Another cut of this face gives 1.58 J/m², as the mean of its two sides."]}, "run_times": {"this_property": ["The learned potential PET-OMat, first guess at the structure, which DFT may not use (22 atoms): 9 s on 4 vCPUs (Intel Xeon).", "The learned potential PET-OMat, screening and relaxations of candidate slabs, 3 runs (at most 96 atoms): from 86 s (1 face) to 3.7 min (12 faces) on 16 vCPUs (AMD EPYC), summing to 6.9 min.", "r²SCAN relaxation in a fixed cell, 4 runs (spin-polarised, cell with vacuum, 6 steps): from 2.1 min (44 atoms, 35 k-points) to 12 min (88 atoms, 14 k-points) on 16 vCPUs (Intel Xeon), summing to 30 min.", "r²SCAN single point, 8 runs (spin-polarised): from 67 s (22 atoms, 630 k-points) to 7.0 min (44 atoms, 70 k-points, cell with vacuum) on 16 vCPUs, summing to 28 min.", "Together these used 17 vCPU-hours.", "These runs were for 4 cuts of its faces together."]}}